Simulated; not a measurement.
{"material": "amorphous Tm₂O₃ on SiGe", "family": "amorphous insulators on silicon, germanium and other cubic channels", "design": {"channel": "SiGe", "host": "Tm", "guest": null, "share": 0.4, "nitrogen": 0}, "what": "one periodic stack of amorphous Tm₂O₃ and SiGe(001), with two interfaces", "formula": "Tm46Ge44O85Si44", "method": "A stack is periodic, with two abrupt interfaces on SiGe(001), and has no native oxide, interlayer, hydrogen or fixed charge. The insulator has just enough extra anions to take the electrons of the faces' cut bonds. The channel is an unstrained, ordered cell of eight atoms, and not a random alloy. The insulator was melted and quenched between the faces by the learned potential PET-MAD, with every mass set to 25 u, under restraints that keep the channel whole, its back bonds free of anions, the anions apart and the film unpolarised. Then r²SCAN relaxed it for up to about eight steps at one k-point, with the channel's inner planes held, and lined up the two sides by the potentials at their atoms. The insulator's edges are medians over 6 cells of the glass alone, which PET-MAD quenched and r²SCAN relaxed. They are from PBE0 with 1/ε∞ of exact exchange, in one snapshot of PET-MAD's zero-point and 300 K vibrations. The channel's edges are HSE06's at r²SCAN's lattice, with the valence edge raised as spin–orbit coupling raises r²SCAN's. The code is our DFT code, but for the channel's lattice and spin–orbit shift and the glass's ε∞, which are VASP's.", "check_against_measurements": {"summary": "This method failed its check, against internal photoemission from one group on 12 channels and photoemission from seven groups on silicon. Between channels, a change in the insulator's conduction edge over the channel's valence edge was 0.68 eV off (root mean square), where 0.5 was allowed and predicting no change gives 0.70. A change of insulator was 0.69 eV off for electrons, against 0.64, and 0.87 for holes, against 0.92. Without silica, both were about twice as far off as predicting no change. Against internal photoemission, the conduction edges of insulators other than silica lay 0.5 eV too low on silicon, on average, and 0.5 eV too high on germanium. Barriers for holes were 0.7 eV too high on average, and Al₂O₃'s and HfO₂'s on silicon 0.9 to 2.3 eV too high. Nine of the alloy channels weren't compared, SiGe among them. The channel's gap, which the barrier for electrons subtracts, is unchecked, as are the density, the permittivity and the bonds.", "properties": {}}, "known_limit": "Where our DFT code holds a lanthanide's 4f shell in the core, it uses pslibrary's PAW files with an added f projector. That projector was set by agreement with VASP, so a repeat in VASP isn't wholly independent.", "caveats": ["The potential feels no long-range field, and it sets where the ions near the interface end up, and so the interface's dipole. Melting eight pairs again in r²SCAN moved their mean barriers by up to 0.7 eV, and the standard errors leave that out.", "A stack has a gap if r²SCAN gives it over 0.3 eV at its one k-point. The others are averaged in, and the mean is unsound if they are the majority.", "The learned potential treated Tm as Lu. DFT has Tm with its 4f shell in the core, so the edges leave out any 4f levels.", "By our own rule, a cell is partly crystallised if its cations' strongest Bragg peak is over half a perfect crystal's. Glassy ones have 0.15 to 0.4 of it, and some lie between.", "The hybrid's gaps of these glasses can miss those of real films by about 2 eV either way. Silica's is 9.9 eV against a measured 8.9 (Afanas'ev and Stesmans, 2000)."], "this_stack": {"electron_barrier_ev": 2.576, "hole_barrier_ev": 2.201, "r2scan_gap_at_one_k_point_ev": 1.107}, "mean_of_all_stacks": {"electron_barrier_ev": 2.409, "hole_barrier_ev": 2.367, "percent_with_a_gap": 100.0}, "partly_crystallised": false, "strongest_bragg_peak_of_the_cations": 0.295, "mean_atom_of_the_channel_faces": {"bonds_to_insulator_anions": 2.0, "bonds_to_insulator_cations": 0.0, "bonds_along_the_face": 0.0, "share_with_under_four_bonds": 0.0}, "largest_force_left_ev_angstrom": 0.195, "quench_ps": 13.8, "structure_from_learned_potential": {"lattice_angstrom": [[11.106, 0.0, 0.0], [0.0, 11.106, 0.0], [0.0, 0.0, 30.572]], "sites_fractional": [["Si", 0.9712, 0.9883, 0.4514], ["Ge", 0.2693, 0.2949, 0.4553], ["Si", 0.9758, 0.4841, 0.4597], ["Ge", 0.2816, 0.7761, 0.4474], ["Si", 0.4726, 0.9988, 0.458], ["Ge", 0.773, 0.2665, 0.4553], ["Si", 0.4976, 0.5029, 0.4494], ["Ge", 0.7721, 0.7613, 0.453], ["Si", 0.1164, 0.3885, 0.4109], ["Ge", 0.3749, 0.1363, 0.4104], ["Si", 0.1199, 0.8814, 0.4107], ["Ge", 0.3871, 0.6307, 0.4022], ["Si", 0.6277, 0.3772, 0.4102], ["Ge", 0.8802, 0.1303, 0.4051], ["Si", 0.6179, 0.8833, 0.4135], ["Ge", 0.8882, 0.6235, 0.4087], ["Si", 0.0091, 0.2551, 0.3633], ["Ge", 0.2453, 0.0065, 0.3648], ["Si", 0.0082, 0.7519, 0.3637], ["Ge", 0.2457, 0.5043, 0.3632], ["Si", 0.5064, 0.2521, 0.3643], ["Ge", 0.7439, 0.0016, 0.3643], ["Si", 0.5117, 0.7585, 0.3623], ["Ge", 0.7498, 0.5037, 0.3641], ["Si", 0.1223, 0.125, 0.3179], ["Ge", 0.3778, 0.375, 0.3179], ["Si", 0.1223, 0.625, 0.3179], ["Ge", 0.3778, 0.875, 0.3179], ["Si", 0.6223, 0.125, 0.3179], ["Ge", 0.8778, 0.375, 0.3179], ["Si", 0.6223, 0.625, 0.3179], ["Ge", 0.8778, 0.875, 0.3179], ["Si", 0.0027, 0.0, 0.2725], ["Ge", 0.2472, 0.25, 0.2725], ["Si", 0.0027, 0.5, 0.2725], ["Ge", 0.2472, 0.75, 0.2725], ["Si", 0.5027, 0.0, 0.2725], ["Ge", 0.7472, 0.25, 0.2725], ["Si", 0.5027, 0.5, 0.2725], ["Ge", 0.7472, 0.75, 0.2725], ["Si", 0.1223, 0.375, 0.227], ["Ge", 0.3778, 0.125, 0.227], ["Si", 0.1223, 0.875, 0.227], ["Ge", 0.3778, 0.625, 0.227], ["Si", 0.6223, 0.375, 0.227], ["Ge", 0.8778, 0.125, 0.227], ["Si", 0.6223, 0.875, 0.227], ["Ge", 0.8778, 0.625, 0.227], ["Si", 0.0027, 0.25, 0.1816], ["Ge", 0.2472, 0.0, 0.1816], ["Si", 0.0027, 0.75, 0.1816], ["Ge", 0.2472, 0.5, 0.1816], ["Si", 0.5027, 0.25, 0.1816], ["Ge", 0.7472, 0.0, 0.1816], ["Si", 0.5027, 0.75, 0.1816], ["Ge", 0.7472, 0.5, 0.1816], ["Si", 0.1223, 0.125, 0.1362], ["Ge", 0.3778, 0.375, 0.1362], ["Si", 0.1223, 0.625, 0.1362], ["Ge", 0.3778, 0.875, 0.1362], ["Si", 0.6223, 0.125, 0.1362], ["Ge", 0.8778, 0.375, 0.1362], ["Si", 0.6223, 0.625, 0.1362], ["Ge", 0.8778, 0.875, 0.1362], ["Si", 0.9972, 0.0067, 0.0901], ["Ge", 0.2447, 0.2507, 0.0907], ["Si", 0.9958, 0.5064, 0.0914], ["Ge", 0.2491, 0.7478, 0.0921], ["Si", 0.4997, 0.004, 0.093], ["Ge", 0.7505, 0.2451, 0.0887], ["Si", 0.5081, 0.4948, 0.0898], ["Ge", 0.7442, 0.7499, 0.089], ["Si", 0.104, 0.37, 0.0487], ["Ge", 0.3881, 0.1348, 0.0466], ["Si", 0.1197, 0.8778, 0.0498], ["Ge", 0.3853, 0.6239, 0.0472], ["Si", 0.6194, 0.3624, 0.0422], ["Ge", 0.8821, 0.1275, 0.0388], ["Si", 0.6101, 0.877, 0.0476], ["Ge", 0.8797, 0.6319, 0.0416], ["Si", 0.9793, 0.2815, 0.9922], ["Ge", 0.2589, 0.9965, 0.0085], ["Si", 0.0393, 0.7374, 0.0013], ["Ge", 0.2367, 0.4995, 0.0106], ["Si", 0.5311, 0.214, 0.9926], ["Ge", 0.7336, 0.9987, 0.0014], ["Si", 0.4656, 0.7798, 0.0021], ["Ge", 0.7592, 0.4804, 0.0001], ["O", 0.9398, 0.5833, 0.9086], ["O", 0.3686, 0.4045, 0.7437], ["O", 0.6821, 0.744, 0.8867], ["O", 0.8539, 0.9027, 0.4667], ["O", 0.0409, 0.1996, 0.6874], ["O", 0.2384, 0.2764, 0.5114], ["Tm", 0.5416, 0.7841, 0.756], ["O", 0.5639, 0.3627, 0.6711], ["O", 0.4732, 0.5484, 0.8541], ["O", 0.2123, 0.9463, 0.8594], ["Tm", 0.8234, 0.2214, 0.816], ["O", 0.9691, 0.6376, 0.6355], ["O", 0.052, 0.1992, 0.5813], ["O", 0.535, 0.5841, 0.4913], ["O", 0.9363, 0.3476, 0.856], ["O", 0.4237, 0.7953, 0.8146], ["O", 0.8567, 0.0219, 0.5806], ["Tm", 0.6725, 0.9178, 0.8571], ["O", 0.7669, 0.7413, 0.5999], ["Tm", 0.3097, 0.9305, 0.7064], ["O", 0.4088, 0.7528, 0.7077], ["O", 0.8624, 0.9117, 0.8708], ["O", 0.4002, 0.4169, 0.5668], ["O", 0.4929, 0.9355, 0.6305], ["Tm", 0.1409, 0.5938, 0.9215], ["O", 0.4359, 0.716, 0.5654], ["O", 0.355, 0.8729, 0.9899], ["Tm", 0.3233, 0.8993, 0.9128], ["O", 0.695, 0.5242, 0.9488], ["Tm", 0.983, 0.5577, 0.8397], ["O", 0.1933, 0.5648, 0.5669], ["Tm", 0.0615, 0.1117, 0.7523], ["O", 0.7769, 0.5347, 0.8348], ["O", 0.0297, 0.7811, 0.9515], ["Tm", 0.5116, 0.1534, 0.6488], ["Tm", 0.0691, 0.0169, 0.559], ["O", 0.8716, 0.7126, 0.7317], ["O", 0.1069, 0.5137, 0.6942], ["O", 0.6063, 0.5875, 0.7585], ["O", 0.2446, 0.049, 0.9539], ["Tm", 0.2092, 0.7642, 0.5589], ["O", 0.1584, 0.4908, 0.8596], ["Tm", 0.6078, 0.4594, 0.8165], ["O", 0.6319, 0.1145, 0.9786], ["O", 0.7823, 0.7049, 0.5071], ["O", 0.4515, 0.1607, 0.8074], ["Tm", 0.6339, 0.6926, 0.55], ["O", 0.5896, 0.2683, 0.5865], ["Tm", 0.0503, 0.8298, 0.6465], ["Tm", 0.9675, 0.4279, 0.6526], ["Tm", 0.9192, 0.6444, 0.5653], ["O", 0.5962, 0.6158, 0.6502], ["O", 0.9913, 0.9262, 0.7688], ["Tm", 0.4385, 0.2483, 0.5423], ["O", 0.2514, 0.4497, 0.9553], ["O", 0.6823, 0.8959, 0.7876], ["Tm", 0.488, 0.5123, 0.7075], ["O", 0.809, 0.4779, 0.6924], ["Tm", 0.0619, 0.7282, 0.7566], ["O", 0.2872, 0.2328, 0.8774], ["Tm", 0.3577, 0.5603, 0.5276], ["Tm", 0.6092, 0.0798, 0.7713], ["Tm", 0.7039, 0.922, 0.6282], ["Tm", 0.1231, 0.2836, 0.8439], ["Tm", 0.5399, 0.4544, 0.6116], ["O", 0.8319, 0.2893, 0.6366], ["O", 0.7297, 0.351, 0.7715], ["Tm", 0.8079, 0.428, 0.8985], ["O", 0.8678, 0.3703, 0.9738], ["Tm", 0.9141, 0.1116, 0.6407], ["O", 0.1693, 0.2752, 0.7767], ["Tm", 0.7737, 0.3346, 0.57], ["Tm", 0.1789, 0.4606, 0.7523], ["Tm", 0.0268, 0.9313, 0.8374], ["Tm", 0.3571, 0.9781, 0.8145], ["Tm", 0.2048, 0.5625, 0.6381], ["O", 0.3898, 0.8827, 0.4714], ["O", 0.4745, 0.9903, 0.879], ["O", 0.8761, 0.3812, 0.4738], ["O", 0.3288, 0.1268, 0.6824], ["Tm", 0.1043, 0.3809, 0.5562], ["O", 0.9917, 0.0565, 0.4967], ["O", 0.2472, 0.9457, 0.548], ["O", 0.8026, 0.1192, 0.7499], ["O", 0.4959, 0.0749, 0.5031], ["Tm", 0.2598, 0.2479, 0.9422], ["O", 0.6784, 0.1104, 0.8395], ["Tm", 0.7773, 0.667, 0.6662], ["O", 0.0652, 0.2489, 0.9522], ["O", 0.6745, 0.8259, 0.6925], ["Tm", 0.4436, 0.7366, 0.6411], ["O", 0.2251, 0.6309, 0.7754], ["O", 0.3843, 0.5428, 0.6496], ["O", 0.154, 0.3766, 0.6235], ["O", 0.4604, 0.2488, 0.9481], ["O", 0.1005, 0.0111, 0.6298], ["O", 0.6502, 0.3378, 0.87], ["O", 0.7779, 0.9034, 0.9601], ["O", 0.1426, 0.8356, 0.7067], ["Tm", 0.3599, 0.212, 0.7471], ["O", 0.0272, 0.5354, 0.5044], ["Tm", 0.5089, 0.189, 0.8738], ["O", 0.6304, 0.908, 0.5527], ["Tm", 0.1881, 0.1859, 0.6371], ["O", 0.4617, 0.9647, 0.751], ["O", 0.0036, 0.1337, 0.8203], ["O", 0.2448, 0.6929, 0.4937], ["O", 0.0295, 0.8098, 0.5691], ["O", 0.3922, 0.41, 0.4706], ["Tm", 0.8114, 0.5375, 0.7577], ["Tm", 0.3151, 0.6474, 0.8353], ["Tm", 0.7213, 0.2781, 0.701], ["O", 0.6864, 0.5062, 0.569], ["O", 0.7003, 0.1001, 0.6562], ["O", 0.7424, 0.2075, 0.5089], ["O", 0.5479, 0.1885, 0.7207], ["O", 0.3767, 0.1377, 0.5916], ["O", 0.2373, 0.0375, 0.7612], ["O", 0.9949, 0.5169, 0.7733], ["Tm", 0.4337, 0.9599, 0.5629], ["O", 0.4994, 0.7397, 0.954], ["O", 0.037, 0.7376, 0.8285], ["Tm", 0.767, 0.0152, 0.5231], ["O", 0.9346, 0.4477, 0.58], ["Tm", 0.5653, 0.6199, 0.9095], ["O", 0.2736, 0.7141, 0.9004], ["Tm", 0.8546, 0.7751, 0.9176], ["Tm", 0.8216, 0.9052, 0.7338], ["O", 0.1334, 0.6227, 0.9951], ["O", 0.2421, 0.7586, 0.628], ["O", 0.8863, 0.925, 0.6668]]}, "structure_after_r2scan": {"lattice_angstrom": [[11.106, 0.0, 0.0], [0.0, 11.106, 0.0], [0.0, 0.0, 30.572]], "sites_fractional": [["Si", 0.9856, 0.9887, 0.4505], ["Ge", 0.2718, 0.282, 0.4531], ["Si", 0.9689, 0.4884, 0.4606], ["Ge", 0.2813, 0.7625, 0.4467], ["Si", 0.4741, 0.9825, 0.4566], ["Ge", 0.7806, 0.2573, 0.4543], ["Si", 0.4999, 0.4926, 0.4465], ["Ge", 0.7783, 0.7734, 0.4505], ["Si", 0.1182, 0.3885, 0.4132], ["Ge", 0.3776, 0.1268, 0.4101], ["Si", 0.1216, 0.8702, 0.4095], ["Ge", 0.3925, 0.6273, 0.4007], ["Si", 0.6331, 0.368, 0.4097], ["Ge", 0.8886, 0.1278, 0.4045], ["Si", 0.6224, 0.8828, 0.4112], ["Ge", 0.884, 0.6227, 0.4078], ["Si", 0.011, 0.2581, 0.3632], ["Ge", 0.2443, 0.0012, 0.3644], ["Si", 0.0063, 0.7482, 0.3624], ["Ge", 0.2458, 0.5026, 0.3633], ["Si", 0.5054, 0.2486, 0.3639], ["Ge", 0.7475, 0.004, 0.3635], ["Si", 0.513, 0.7584, 0.361], ["Ge", 0.7473, 0.5014, 0.3633], ["Si", 0.1223, 0.125, 0.3179], ["Ge", 0.3778, 0.375, 0.3179], ["Si", 0.1223, 0.625, 0.3179], ["Ge", 0.3778, 0.875, 0.3179], ["Si", 0.6223, 0.125, 0.3179], ["Ge", 0.8778, 0.375, 0.3179], ["Si", 0.6223, 0.625, 0.3179], ["Ge", 0.8778, 0.875, 0.3179], ["Si", 0.0027, 0.0, 0.2725], ["Ge", 0.2472, 0.25, 0.2725], ["Si", 0.0027, 0.5, 0.2725], ["Ge", 0.2472, 0.75, 0.2725], ["Si", 0.5027, 0.0, 0.2725], ["Ge", 0.7472, 0.25, 0.2725], ["Si", 0.5027, 0.5, 0.2725], ["Ge", 0.7472, 0.75, 0.2725], ["Si", 0.1223, 0.375, 0.227], ["Ge", 0.3778, 0.125, 0.227], ["Si", 0.1223, 0.875, 0.227], ["Ge", 0.3778, 0.625, 0.227], ["Si", 0.6223, 0.375, 0.227], ["Ge", 0.8778, 0.125, 0.227], ["Si", 0.6223, 0.875, 0.227], ["Ge", 0.8778, 0.625, 0.227], ["Si", 0.0027, 0.25, 0.1816], ["Ge", 0.2472, 0.0, 0.1816], ["Si", 0.0027, 0.75, 0.1816], ["Ge", 0.2472, 0.5, 0.1816], ["Si", 0.5027, 0.25, 0.1816], ["Ge", 0.7472, 0.0, 0.1816], ["Si", 0.5027, 0.75, 0.1816], ["Ge", 0.7472, 0.5, 0.1816], ["Si", 0.1223, 0.125, 0.1362], ["Ge", 0.3778, 0.375, 0.1362], ["Si", 0.1223, 0.625, 0.1362], ["Ge", 0.3778, 0.875, 0.1362], ["Si", 0.6223, 0.125, 0.1362], ["Ge", 0.8778, 0.375, 0.1362], ["Si", 0.6223, 0.625, 0.1362], ["Ge", 0.8778, 0.875, 0.1362], ["Si", 1.0, 0.0027, 0.0901], ["Ge", 0.2462, 0.2485, 0.091], ["Si", 0.9956, 0.5059, 0.0912], ["Ge", 0.2492, 0.746, 0.0925], ["Si", 0.5004, 0.0032, 0.0938], ["Ge", 0.7526, 0.2416, 0.0889], ["Si", 0.5093, 0.4916, 0.0905], ["Ge", 0.7471, 0.7467, 0.0896], ["Si", 0.1044, 0.3668, 0.0498], ["Ge", 0.3875, 0.13, 0.0461], ["Si", 0.12, 0.8719, 0.0486], ["Ge", 0.3839, 0.6188, 0.049], ["Si", 0.6195, 0.3566, 0.0425], ["Ge", 0.8824, 0.1202, 0.0392], ["Si", 0.6116, 0.8739, 0.0502], ["Ge", 0.8778, 0.6281, 0.0395], ["Si", 0.9818, 0.2743, 0.9944], ["Ge", 0.2643, 0.9854, 0.0086], ["Si", 0.0411, 0.7297, 0.9996], ["Ge", 0.2379, 0.4938, 0.0122], ["Si", 0.5339, 0.2056, 0.9929], ["Ge", 0.735, 0.9875, 0.0025], ["Si", 0.4711, 0.772, 0.0063], ["Ge", 0.7585, 0.4702, 0.9995], ["O", 0.9387, 0.5613, 0.9093], ["O", 0.3673, 0.371, 0.7439], ["O", 0.6682, 0.7107, 0.8891], ["O", 0.864, 0.9133, 0.4686], ["O", 0.0358, 0.1521, 0.6863], ["O", 0.2528, 0.2563, 0.5095], ["Tm", 0.5415, 0.7488, 0.754], ["O", 0.5656, 0.3256, 0.6686], ["O", 0.4703, 0.5143, 0.8539], ["O", 0.211, 0.9175, 0.8603], ["Tm", 0.8181, 0.1928, 0.8184], ["O", 0.9502, 0.5951, 0.6347], ["O", 0.0322, 0.1556, 0.5805], ["O", 0.5378, 0.566, 0.4898], ["O", 0.9369, 0.3214, 0.8571], ["O", 0.4279, 0.7644, 0.8154], ["O", 0.8338, 0.9965, 0.5754], ["Tm", 0.665, 0.8792, 0.8555], ["O", 0.7486, 0.7128, 0.6011], ["Tm", 0.316, 0.8979, 0.7034], ["O", 0.4043, 0.7124, 0.7075], ["O", 0.8544, 0.8667, 0.8713], ["O", 0.4209, 0.3878, 0.5627], ["O", 0.459, 0.8927, 0.636], ["Tm", 0.1447, 0.5776, 0.9216], ["O", 0.429, 0.6769, 0.5653], ["O", 0.3606, 0.8607, 0.9904], ["Tm", 0.3225, 0.8785, 0.9136], ["O", 0.6898, 0.5036, 0.948], ["Tm", 0.9864, 0.5331, 0.8403], ["O", 0.1905, 0.5104, 0.5605], ["Tm", 0.0579, 0.078, 0.7528], ["O", 0.7794, 0.5074, 0.8343], ["O", 0.0294, 0.7663, 0.949], ["Tm", 0.5079, 0.1348, 0.6498], ["Tm", 0.0443, 0.9717, 0.5556], ["O", 0.8756, 0.6814, 0.7309], ["O", 0.109, 0.467, 0.6896], ["O", 0.6087, 0.5537, 0.7575], ["O", 0.2484, 0.0362, 0.9541], ["Tm", 0.178, 0.7132, 0.5541], ["O", 0.1602, 0.468, 0.8622], ["Tm", 0.6087, 0.4319, 0.8163], ["O", 0.6351, 0.106, 0.98], ["O", 0.7556, 0.7364, 0.5054], ["O", 0.4488, 0.1255, 0.8076], ["Tm", 0.6206, 0.6741, 0.5485], ["O", 0.5965, 0.2335, 0.5845], ["Tm", 0.0436, 0.7878, 0.6456], ["Tm", 0.9603, 0.3956, 0.6507], ["Tm", 0.892, 0.6018, 0.5669], ["O", 0.5903, 0.5807, 0.6515], ["O", 0.9903, 0.8925, 0.7706], ["Tm", 0.4444, 0.2136, 0.5414], ["O", 0.2569, 0.4391, 0.9578], ["O", 0.6813, 0.8619, 0.7862], ["Tm", 0.4884, 0.4748, 0.7066], ["O", 0.8056, 0.4412, 0.6926], ["Tm", 0.066, 0.7028, 0.7569], ["O", 0.2866, 0.21, 0.8782], ["Tm", 0.3571, 0.5262, 0.5252], ["Tm", 0.6072, 0.0465, 0.7704], ["Tm", 0.6847, 0.8866, 0.6307], ["Tm", 0.1203, 0.2532, 0.8442], ["Tm", 0.5538, 0.4241, 0.6095], ["O", 0.8283, 0.254, 0.6362], ["O", 0.732, 0.3196, 0.772], ["Tm", 0.8065, 0.406, 0.8981], ["O", 0.8686, 0.3591, 0.9755], ["Tm", 0.9042, 0.0721, 0.6385], ["O", 0.1636, 0.2442, 0.7765], ["Tm", 0.7818, 0.2932, 0.5681], ["Tm", 0.1779, 0.4291, 0.7501], ["Tm", 0.0222, 0.9002, 0.84], ["Tm", 0.3545, 0.9448, 0.8135], ["Tm", 0.2083, 0.5074, 0.6325], ["O", 0.3853, 0.8727, 0.471], ["O", 0.4716, 0.9622, 0.8797], ["O", 0.8831, 0.3727, 0.4747], ["O", 0.3264, 0.0986, 0.6818], ["Tm", 0.1024, 0.3244, 0.5546], ["O", 0.05, 0.0525, 0.4904], ["O", 0.2262, 0.8958, 0.5481], ["O", 0.8013, 0.0871, 0.7501], ["O", 0.5171, 0.0469, 0.5022], ["Tm", 0.2644, 0.2353, 0.9427], ["O", 0.6743, 0.0741, 0.8396], ["Tm", 0.7699, 0.6352, 0.6671], ["O", 0.0694, 0.2388, 0.9553], ["O", 0.6678, 0.7922, 0.695], ["Tm", 0.4283, 0.6927, 0.6401], ["O", 0.2284, 0.5992, 0.7732], ["O", 0.3852, 0.496, 0.6476], ["O", 0.1556, 0.3238, 0.6198], ["O", 0.4651, 0.2375, 0.9478], ["O", 0.0881, 0.9677, 0.6257], ["O", 0.6594, 0.303, 0.8675], ["O", 0.7792, 0.8874, 0.9625], ["O", 0.1436, 0.8061, 0.7046], ["Tm", 0.3555, 0.1789, 0.7474], ["O", 0.9948, 0.5658, 0.5031], ["Tm", 0.5111, 0.1571, 0.8728], ["O", 0.6004, 0.8775, 0.5603], ["Tm", 0.18, 0.1374, 0.6364], ["O", 0.4604, 0.9305, 0.7499], ["O", 0.9999, 0.1025, 0.8224], ["O", 0.2488, 0.6655, 0.4898], ["O", 0.0058, 0.7718, 0.5696], ["O", 0.3899, 0.4011, 0.4644], ["Tm", 0.8143, 0.5059, 0.7577], ["Tm", 0.3141, 0.6172, 0.8344], ["Tm", 0.7234, 0.2447, 0.7021], ["O", 0.706, 0.4832, 0.5671], ["O", 0.689, 0.0658, 0.6572], ["O", 0.7491, 0.1841, 0.505], ["O", 0.5437, 0.1621, 0.722], ["O", 0.3726, 0.1053, 0.5903], ["O", 0.2361, 0.0064, 0.7604], ["O", 0.9991, 0.4929, 0.7734], ["Tm", 0.4069, 0.9213, 0.5677], ["O", 0.5218, 0.7214, 0.962], ["O", 0.0566, 0.709, 0.8301], ["Tm", 0.7233, 0.9809, 0.5228], ["O", 0.94, 0.4071, 0.5769], ["Tm", 0.5414, 0.5958, 0.9125], ["O", 0.2968, 0.6843, 0.9032], ["Tm", 0.8403, 0.7421, 0.9217], ["Tm", 0.8209, 0.8729, 0.7337], ["O", 0.1364, 0.6163, 0.995], ["O", 0.225, 0.7033, 0.6233], ["O", 0.8747, 0.8861, 0.6645]]}, "definitions": "The barrier for holes is the channel's valence edge less the insulator's, and that for electrons is the insulator's conduction edge less the channel's. By our own rule, the glass's valence edge passes over one filled level for every 20 anions, which in oxides usually puts it 0.2 to 0.7 eV under the highest, and with nitrogen can put it further. Its conduction edge passes over up to as many empty levels that are spread over fewer than ten atoms.", "run_times": ["r²SCAN and HSE06 on the channel's crystal in our DFT code (8 atoms): 40 s on 16 vCPUs (AMD EPYC).", "melt, quench and vibrations of the glass with PET-MAD, 6 runs (100 atoms): 1,040 to 2,305 s each on 4 vCPUs (AMD EPYC, Intel Xeon).", "r²SCAN relaxation of the glass in our DFT code, 6 runs (100 atoms): 101 to 878 s each on 16 vCPUs (AMD EPYC, Intel Xeon).", "levels of the glass in our DFT code, once with HSE06 and twice with dielectric-dependent PBE0, 6 runs (100 atoms): 205 to 472 s each on 16 vCPUs (AMD EPYC, Intel Xeon).", "melt and quench of the insulator on the channel with PET-MAD, 10 runs (219 atoms): 577 to 1,211 s each on 16 vCPUs (AMD EPYC, Intel Xeon).", "r²SCAN relaxation of the stack in our DFT code, 10 runs (219 atoms): 234 to 566 s each on 16 vCPUs (Intel Xeon)."]}